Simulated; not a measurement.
{"subject": "Diffusion of one Sb adatom on bare InP(110)", "series": ["Adatoms on bare InP(110), in which the adatom changes", "Sb adatoms on bare faces of compounds and semiconductors, in which the substrate changes"], "substrate": "The cell has In₃₀P₃₀ and one adatom, in 12.49 × 11.77 Å at 90°, and is 24.3 Å high. The slab was cut from the bulk crystal, with 5 atomic layers and a bare, relaxed back. The lowest 2 are held. Its lattice constants are r²SCAN+rVV10's. The clean slab was relaxed in each semilocal method, also from one random shake, which found nothing lower by over 0.02 eV.", "method": {"r²SCAN+rVV10": "Plane-wave PAW in the DFT code, with a cutoff of 450 eV (the middle of a smooth one), 2 × 2 k-points shifted off Γ, Gaussian smearing of 0.01 eV extrapolated to zero, and a dipole correction. Spin is collinear, with a free moment. Each site and saddle is converged to 0.03 eV/Å on DFT's own forces, and each saddle's DFT curvature along its path is negative or nearly zero, unless a doubt says otherwise. Forces had an SCF tolerance of 1e-6 eV an atom, which is looser than the default. Each energy had the default, and the program's search for lower electronic states.", "rev-vdW-DF2": "Converged in the same way in the same cell, with a cutoff of 420 eV. r²SCAN+rVV10's points didn't give its barriers, so it had a search of its own, from those paths.", "PBEsol": "Converged in the same way in the same cell, with a cutoff of 420 eV. r²SCAN+rVV10's points didn't give its barriers, so it had a search of its own, from those paths.", "HSE06+D3(BJ)": "Single points on r²SCAN+rVV10's structures, at 420 eV, with the search for lower electronic states. D3 has its published weights, under which its coefficients can jump along a path, so the barriers are HSE06's without it. Only each route's highest saddle was repeated.", "search": "The learned potential PET-MAD-S v1.6.0, corrected to this case's 60 r²SCAN+rVV10 points, proposed the structures. From 17 unlike places it found 2 sites and traced 5 paths between sites. Exchange with the surface's atoms isn't covered. Every energy here is DFT's, but which sites a saddle joins, and the stability of each point in other directions, rest on that corrected potential. Further rounds let routes stop at minima beneath the surface that lie above the lowest site, but DFT converged no lower route, so the sites and routes are the earlier rounds'.", "left_out": "The energies have no zero-point or thermal part, and no spin–orbit coupling. The cell is neutral, and the surface has no defects but those named."}, "known_errors": ["Against 87 measured barriers on flat faces, mostly of metals, r²SCAN+rVV10's median error is 26% (0.08 eV), more often too high than too low, which misses our mark of 20%. Between cases that share an adatom or a substrate and differ by over 0.1 eV, it has the right order in 169 of 186 pairs, with a mean error of 47% of the mean difference. The measurements have errors too, and those of different laboratories sometimes differ severalfold. Only 9 of them aren't on metals (Ge(001), Si(001), TiO2(110), graphene), and there the median error is 31% (0.09 eV), or 26% in PBEsol.", "Against 26 measured adsorption energies of metal atoms, nearly all on metals, r²SCAN+rVV10's median error is 26% (0.53 eV; always guessing the measured median gives 15%), and it binds too strongly in 21. That misses our mark of 10%.", "A harder search from other starts, begun on another potential, was made for 19 random cases of this sort (4 slower ones, on the less symmetric faces above all, had not ended, and may do worse). It changed 1 of 18 barriers by over 0.03 eV (+0.12 eV), and 3 more had a value in only one of the searches. Rearranged structures are only met by chance, and it met one over 0.1 eV below the usual search's lowest in 4 of those cases. In one its lowest site was 0.1 eV (3%) lower.", "Thicker or wider slabs of this sort weren't tried with an adatom."], "meanings": "An adsorption energy is from the clean slab and the free atom, and is negative where the atom binds. A barrier for hopping is the highest saddle on the lowest route that was found from the adatom's lowest site to a copy of it, less that site's energy. A structure counts as rearranged, and not as a site, if an atom of the slab has left its place, or if the adatom lies over 2 Å below where it would touch the slab from above (by covalent radii).", "doubts": ["Some of these results are doubtful; see the notes after them."], "energies_eV": {"barrier for hopping, in the easiest direction": {"r²SCAN+rVV10": 0.435, "rev-vdW-DF2": 0.283, "PBEsol": 0.233, "HSE06": 0.406}, "barrier for hopping, in any other direction": {"r²SCAN+rVV10": 1.05, "rev-vdW-DF2": 1.03, "PBEsol": 0.947, "HSE06": 0.985}, "adsorption energy": {"r²SCAN+rVV10": -2.023, "rev-vdW-DF2": -2.181, "PBEsol": -2.249, "HSE06+D3(BJ)": -2.14}}, "agreement_between_methods": ["The barrier for hopping spans 0.202 eV among these 4 methods, or 60% of their mean size.", "The adsorption energy spans 0.226 eV among these 4 methods, or 11% of their mean size.", "They agree on the sign of each energy that more than one of them gives."], "rates_per_second": {"about": "At 25, 100, 250 and 400 °C, for crossing one copy of that saddle from the site that its barrier counts from, by transition-state theory with no tunnelling or recrossing. Every method takes r²SCAN+rVV10's prefactors, which treat the adatom alone, on a held slab, as a quantum harmonic oscillator. The prefactors haven't been checked against measurements, and an error of 0.1 eV in a barrier changes a rate 49-fold at 25 °C and 5.6-fold at 400 °C.", "hopping, in the easiest direction": {"prefactor": "2.0e12, 2.0e12, 2.0e12, 2.0e12 (from vibrations of 2.4, 2.5 and 3.4 THz at the site, and 3.0 and 3.3 THz across the saddle)", "r²SCAN+rVV10": "9.0e4, 2.7e6, 1.3e8, 1.1e9", "rev-vdW-DF2": "3.3e7, 3.1e8, 3.8e9, 1.5e10", "PBEsol": "2.3e8, 1.4e9, 1.2e10, 3.7e10", "HSE06": "2.8e5, 6.7e6, 2.5e8, 1.9e9", "fastest_over_slowest": "2.6e3, 5.3e2, 88, 33"}, "hopping, in any other direction": {"prefactor": "3.2e12, 3.2e12, 3.2e12, 3.2e12 (from vibrations of 2.4, 2.5 and 3.4 THz at the site, and 1.5 and 4.1 THz across the saddle)", "r²SCAN+rVV10": "5.7e-6, 2.1e-2, 2.5e2, 4.4e4", "rev-vdW-DF2": "1.2e-5, 3.9e-2, 3.8e2, 6.2e4", "PBEsol": "3.2e-4, 5.2e-1, 2.4e3, 2.6e5", "HSE06": "7.2e-5, 1.6e-1, 1.0e3, 1.3e5", "fastest_over_slowest": "55, 25, 9.8, 5.9"}}, "routes_in_r²SCAN+rVV10": {"barrier for hopping, in the easiest direction": "The route runs along the [1-10] chains. On the corrected potential the route has 1 move, of 4.2 Å, and advances by (4.2, 0.0) Å.", "barrier for hopping, in any other direction": "The route runs across the [1-10] chains. On the corrected potential the route has 2 moves, of 4.6 and 1.3 Å, and advances by (0.0, -5.9) Å."}, "sites_and_saddles_in_r²SCAN+rVV10": {"lowest site": {"nearest_neighbours_A": "1 P at 2.59, 1 In at 3.10, 1 In at 3.11", "height_over_the_clean_slab's_outermost_atom_A": 1.01, "most_displaced_atom_of_the_slab": "In, by 0.43 Å", "adatom's_Bader_charge_e": 0.03, "adatom's_Hirshfeld_moment_muB": 0.62, "cell's_moment_muB": 1.0, "highest_filled_and_lowest_empty_level_at_the_sampled_k_points_from_the_vacuum_eV": {"r²SCAN+rVV10": [-5.3, -4.39], "HSE06+D3(BJ)": [-5.46, -4.2]}, "atoms_around_the_adatom_A": "Sb 0.00 0.00 0.00; P 0.00 -2.28 -1.22; In 1.98 1.95 -1.38; In -1.98 1.95 -1.38; P 0.00 3.50 -0.98; In 0.00 -1.02 -3.51; P -2.10 0.39 -3.41; P 2.10 0.40 -3.41"}, "saddle of the hop in the easiest direction": {"energy_over_the_lowest_site_eV": 0.435, "nearest_neighbours_A": "2 P at 2.72, 1 In at 2.98, 1 In at 3.50", "height_over_the_clean_slab's_outermost_atom_A": 1.24, "most_displaced_atom_of_the_slab": "In, by 0.69 Å", "adatom's_Bader_charge_e": 0.19, "adatom's_Hirshfeld_moment_muB": 0.35, "cell's_moment_muB": 1.0, "highest_filled_and_lowest_empty_level_at_the_sampled_k_points_from_the_vacuum_eV": {"r²SCAN+rVV10": [-4.52, -4.06], "HSE06+D3(BJ)": [-4.53, -3.88]}, "adatom's_rough_share_of_the_motion_along_the_path": 0.66, "atoms_around_the_adatom_A": "Sb 0.00 0.00 0.00; P 1.91 -1.39 -1.33; P -1.92 -1.39 -1.33; In 0.00 2.59 -1.48; In -0.01 -2.87 -2.00; P 0.00 1.32 -3.69; In 2.03 -0.16 -3.62; In -2.04 -0.16 -3.62"}, "saddle of the hop in another direction": {"energy_over_the_lowest_site_eV": 1.05, "nearest_neighbours_A": "1 P at 2.52, 1 In at 3.06", "height_over_the_clean_slab's_outermost_atom_A": 1.61, "most_displaced_atom_of_the_slab": "P, by 0.48 Å", "adatom's_Bader_charge_e": 0.01, "adatom's_Hirshfeld_moment_muB": 0.71, "cell's_moment_muB": 1.0, "highest_filled_and_lowest_empty_level_at_the_sampled_k_points_from_the_vacuum_eV": {"r²SCAN+rVV10": [-4.74, -4.04], "HSE06+D3(BJ)": [-4.84, -3.85]}, "adatom's_rough_share_of_the_motion_along_the_path": 0.67, "atoms_around_the_adatom_A": "Sb 0.00 0.00 0.00; P 1.17 -0.84 -2.06; In -1.07 -2.04 -2.02; P -3.08 -0.61 -1.61; In 1.21 0.71 -4.05; In -0.87 3.79 -2.11"}}, "in_the_other_searches": {"rev-vdW-DF2": {"lowest site": {"nearest_neighbours_A": "1 P at 2.60, 2 In at 3.10", "size_of_the_adatom's_moment_muB": 0.54}, "saddle of the easiest hop": {"nearest_neighbours_A": "1 P at 2.69, 1 P at 2.72, 1 In at 3.00, 1 In at 3.54", "size_of_the_adatom's_moment_muB": 0.27}}, "PBEsol": {"lowest site": {"nearest_neighbours_A": "1 P at 2.59, 1 In at 3.06, 1 In at 3.07", "size_of_the_adatom's_moment_muB": 0.56}, "saddle of the easiest hop": {"nearest_neighbours_A": "1 P at 2.56, 1 In at 2.96", "size_of_the_adatom's_moment_muB": 0.7}}}, "clean_surface": {"band_edges_on_a_Γ_centred_2x2_mesh_from_the_vacuum_eV": {"r²SCAN+rVV10": [-5.41, -4.07], "HSE06+D3(BJ)": [-5.6, -3.91]}, "the_same_at_the_k_points_of_the_adatom's_runs,_which_can_miss_the_edges": {"r²SCAN+rVV10": [-5.66, -3.79], "HSE06+D3(BJ)": [-5.86, -3.61]}}, "free_atom": {"moment_muB": {"r²SCAN+rVV10": 3.0, "rev-vdW-DF2": 3.0, "PBEsol": 3.0, "HSE06+D3(BJ)": 3.0}}, "notes_on_the_results": {"doubts": ["The separate search in PBEsol gave a lower barrier for hopping in the easiest direction. Its saddle isn't quite r²SCAN+rVV10's, so the difference may be a missed path's, and not the functional's."]}, "run_times": ["r²SCAN+rVV10 relaxation of a clean slab (60 atoms): 77 s on 16 vCPUs (AMD EPYC).", "search for sites and paths on the learned potential PET-MAD-S v1.6.0 (61 atoms): 131 s on 8 vCPUs (AMD EPYC).", "r²SCAN+rVV10 single points that steer the search in the DFT code, 12 runs (61 atoms): 11 to 24 s each on one H100.", "search for sites and paths on the learned potential PET-MAD-S v1.6.0, corrected to the DFT points so far, 13 runs (61 atoms): 133 to 863 s each on 8 vCPUs (AMD EPYC, Intel Xeon).", "r²SCAN+rVV10 points that settle a minimum, and its search for lower states, in the DFT code, 2 runs (61 atoms): 42 to 55 s each on one H100.", "r²SCAN+rVV10 points that settle a saddle, and its search for lower states, in the DFT code, 6 runs (61 atoms): 30 to 87 s each on one H100.", "r²SCAN+rVV10 single point of a clean slab, with the search for lower states, in the DFT code (60 atoms): 274 s on 16 vCPUs (Intel Xeon).", "r²SCAN+rVV10 states of a free atom in the DFT code (1 atoms): 40 s on 8 vCPUs (AMD EPYC).", "r²SCAN+rVV10 single point of a clean slab, for its band edges, in the DFT code (60 atoms): 9 s on one H200.", "r²SCAN+rVV10 single points for the adatom's vibrations in the DFT code, 3 runs (61 atoms): 20 to 33 s each on one H100.", "rev-vdW-DF2 relaxation of a clean slab, 2 runs (60 atoms): 17 to 62 s each on 16 vCPUs (AMD EPYC).", "rev-vdW-DF2 single point of a clean slab, with the search for lower states, in the DFT code (60 atoms): 73 s on 16 vCPUs (AMD EPYC).", "rev-vdW-DF2 states of a free atom in the DFT code (1 atoms): 35 s on 8 vCPUs (Intel Xeon).", "rev-vdW-DF2 points that settle a minimum, and its search for lower states, in the DFT code, 2 runs (61 atoms): 24 to 29 s each on one H100.", "rev-vdW-DF2 points that settle a saddle, and its search for lower states, in the DFT code, 3 runs (61 atoms): 32 to 50 s each on one H100.", "rev-vdW-DF2 single points that steer the search in the DFT code, 6 runs (61 atoms): 15 to 22 s each on one H100.", "PBEsol relaxation of a clean slab, 2 runs (60 atoms): 11 to 44 s each on 16 vCPUs (AMD EPYC).", "PBEsol single point of a clean slab, with the search for lower states, in the DFT code (60 atoms): 38 s on 16 vCPUs (AMD EPYC).", "PBEsol states of a free atom in the DFT code (1 atoms): 12 s on 8 vCPUs (AMD EPYC).", "PBEsol points that settle a minimum, and its search for lower states, in the DFT code, 2 runs (61 atoms): 33 to 40 s each on one H100.", "PBEsol points that settle a saddle, and its search for lower states, in the DFT code, 4 runs (61 atoms): 40 to 49 s each on one H100.", "PBEsol single points that steer the search in the DFT code, 6 runs (61 atoms): 9 to 26 s each on one H100.", "HSE06+D3(BJ) single point of a clean slab, with the search for lower states, in the DFT code (60 atoms): 29 s on one H200.", "HSE06+D3(BJ) states of a free atom in the DFT code (1 atoms): 36 s on 8 vCPUs (Intel Xeon).", "HSE06+D3(BJ) single point of a clean slab, for its band edges, in the DFT code (60 atoms): 9 s on one H200.", "HSE06+D3(BJ) single points, with the search for lower states, in the DFT code (61 atoms): 81 s on one H100."]}